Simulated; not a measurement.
{"material": "amorphous SiO₂/largely crystalline HfO₂ with an oxide layer of Sm, at 10.9×10¹⁴ cations/cm²", "family": "thinner and thicker dipole layers between amorphous silica and largely crystalline hafnia", "design": {"dopant": "Sm", "codopant": null, "share": 50, "cations": 12}, "added_cations_1e14_per_cm2": {"Sm": 10.88}, "method": "Learned potentials made this structure. NEP89 quenched the two films, and PET-MAD relaxed them, and then, with every mass set to 25 u, melted the middle of the stack at 5000 K, held it at 3200 K for 4.5 ps, cooled it to 1400 K in 9 ps and then to 100 K, and relaxed it. r²SCAN in our DFT code at 500 eV (PAW, Γ point, dipole correction) then relaxed it for up to 12 steps, towards 0.12 eV/Å. Atoms tagged 0 stayed where the potentials put them, and those tagged 2 moved as one body. The undoped stacks' and crystalline oxides' values were calculated beforehand in our DFT code, with the same PAW files. A threshold shift is the vacuum step of a blank, which is the same stack with a layer of HfO₂, less this stack's. The learned potential is poor for open 4f shells, so it melted Y in place of Sm, and only the DFT relaxation tells the two apart. There Sm is trivalent, with its 4f electrons held in the core, so their levels are left out of the gap. The blank's layer has as many cations as this one. What HSE06 adds to the blank is taken from a blank with eight. No cell was tested for whether bonds still join the silica to the hafnia.", "check_against_measurements": "At this dose the method failed its check. With La, Al and Y, mean shifts from the blank were 0.37 V off, where predicting no shift gives 0.29, though the three came out in the measured order. From the stack with no layer, which wasn't the check's zero, they were 0.20 V off. The measured values were interpolated or scaled from other doses, and the other elements and quantities are unchecked at this one. No measured shift was compared for Sm.", "limits": "There is no silicon channel, gate metal or fixed charge, and the layer was put at the interface by hand. The potentials have no explicit long-range electrostatics. PET-MAD's energies favour large dipoles more than r²SCAN's do, so it probably exaggerates differences between layers. The slab's free faces can set its gap. The melt's height is fixed by an assumed volume for each oxide, which the added thickness mostly repeats.", "note": "This is one small glass. Its step scatters from glass to glass by 0.6 to 1.2 V, depending on the layer, so only the mean of many is a prediction. A state's shares are as our DFT code divides it among the atoms, and another division would give other shares.", "caution": "Some of these results are doubtful; see the notes after them.", "zero_of_the_shifts": "The blank only adds HfO₂ to HfO₂, which should shift nothing, yet its vacuum step lies 0.41 ± 0.05 V from that of the stack with no layer, for an unknown cause. So the zero of these shifts is unsure by about that much, and those from the blank were mostly more negative than the measured ones.", "threshold_shift_of_all_cells_V": {"mean": -0.687, "standard_error": 0.083, "cells": 125, "mean_from_the_stack_with_no_layer": -0.275}, "r2SCAN": {"vacuum_step_hafnia_less_silica_eV": -1.933, "slab_gap_eV": 3.914, "highest_filled_state_shares": {"O": 0.95, "Si": 0.01, "Hf": 0.01, "Sm": 0.03}, "lowest_empty_state_shares": {"O": 0.4, "Si": 0.0, "Hf": 0.6, "Sm": 0.0}, "threshold_shift_V": 0.002, "largest_force_left_eV_per_angstrom": 0.17, "dopants": {"Sm": {"effective_coordination_number": 5.59, "oxygen_bond_angstrom": 2.342, "share_of_its_oxygens_on_Si": 0.46, "share_of_its_oxygens_on_Hf": 0.41}}, "Si_O_Si_bridges": 41, "oxygens_on_one_Si": 14, "O_O_bonds": 0}, "structure_from_the_learned_potentials": {"cell_angstrom": [10.5, 10.5, 31.0], "elements": "O O O Si O Si O Si O O O Si Si O Si O Si O O Si O O O Si Si O O O Si Si O Si O Si O Si O Si O Si O O Si O Si O O O O Si O O O O O O O O O O Si O Si O Si O O O O O Si O O O O O Hf O Hf Hf Hf Hf O O O O Hf O O Hf O O Hf O O Hf O O Hf O O O Hf O O O O Hf O Hf Hf O O O Hf O Hf O Hf O Hf O O Hf O O O O O O O O O O Hf Hf O Hf O Hf O O Hf O Sm Sm O Sm O Sm O Sm O O O O O Sm O O O Sm O Sm O O Sm O O Sm O Sm Sm O", "tags": "000101100101110000010110110111000110101010011011010010101100001101010001111121112211212122222212221121112121221222111212111222212112112122122112111111111111111111111111111111", "positions_angstrom": [[5.747, 2.725, 7.792], [1.735, 3.892, 5.823], [0.318, 4.396, 7.97], [6.483, 2.852, 9.209], [6.294, 5.914, 7.652], [5.228, 3.458, 11.775], [1.693, 4.132, 10.372], [0.259, 4.372, 6.342], [9.318, 0.576, 5.562], [8.014, 5.901, 12.335], [5.131, 6.697, 5.556], [0.479, 10.349, 11.238], [0.572, 4.986, 9.519], [8.473, 0.946, 14.206], [8.843, 1.992, 6.222], [10.344, 5.91, 5.939], [7.461, 5.685, 8.754], [9.013, 8.357, 6.202], [1.593, 8.544, 7.926], [5.623, 9.147, 11.93], [6.5, 4.325, 5.601], [5.364, 9.062, 10.305], [1.461, 3.488, 13.117], [5.953, 2.95, 6.203], [1.488, 8.057, 9.469], [5.943, 7.559, 12.332], [3.918, 0.04, 8.788], [9.8, 5.024, 10.568], [9.283, 4.886, 12.134], [4.186, 8.946, 9.199], [9.634, 3.344, 5.732], [9.035, 6.769, 6.404], [1.346, 0.962, 8.594], [9.95, 0.246, 14.141], [6.081, 2.383, 12.598], [6.416, 5.857, 6.023], [0.506, 8.944, 10.416], [2.049, 9.017, 6.443], [7.186, 1.583, 9.815], [10.226, 0.905, 8.625], [6.877, 6.412, 10.084], [4.352, 7.884, 7.895], [3.193, 3.701, 6.551], [1.054, 6.52, 9.391], [6.612, 6.262, 11.664], [0.735, 9.336, 5.586], [2.97, 8.293, 10.054], [5.644, 5.014, 12.261], [9.304, 1.963, 7.791], [0.876, 8.92, 16.294], [8.743, 6.346, 7.976], [9.842, 10.011, 7.898], [8.867, 3.329, 12.406], [4.4, 3.028, 5.638], [6.914, 10.074, 12.251], [3.531, 5.275, 7.032], [5.32, 3.426, 10.188], [10.143, 5.293, 13.436], [7.236, 1.981, 5.887], [2.794, 10.474, 6.551], [9.833, 9.723, 6.298], [7.792, 6.409, 5.448], [2.253, 4.282, 11.919], [9.945, 10.286, 12.527], [3.943, 6.858, 6.659], [9.97, 0.831, 10.251], [7.516, 4.09, 9.071], [1.833, 0.487, 11.71], [2.828, 7.73, 5.845], [3.059, 2.506, 7.674], [2.815, 0.906, 7.903], [4.566, 9.757, 13.018], [5.81, 2.589, 17.862], [3.882, 2.645, 19.787], [7.594, 2.527, 19.708], [5.63, 10.463, 21.544], [0.443, 5.501, 25.121], [5.507, 8.179, 17.964], [5.704, 3.68, 19.776], [0.482, 1.395, 21.453], [2.194, 8.165, 24.017], [7.442, 5.502, 25.121], [5.725, 2.518, 21.61], [9.478, 0.229, 20.857], [7.443, 6.754, 23.538], [4.286, 5.102, 20.368], [9.192, 8.165, 24.02], [2.272, 2.673, 21.905], [7.44, 4.03, 23.734], [5.689, 2.914, 24.024], [0.441, 9.28, 23.734], [9.19, 4.354, 25.549], [7.443, 0.249, 25.127], [7.44, 1.503, 23.546], [0.416, 2.85, 20.019], [0.442, 0.248, 25.128], [5.696, 9.602, 25.549], [2.192, 4.352, 25.551], [9.022, 3.882, 20.35], [2.069, 0.287, 20.884], [7.445, 9.282, 23.73], [5.686, 7.645, 21.751], [7.604, 6.661, 21.446], [6.344, 6.835, 15.781], [5.687, 1.546, 25.5], [0.008, 9.494, 15.019], [2.19, 6.794, 25.489], [0.487, 7.053, 21.413], [5.692, 6.797, 25.491], [3.941, 5.501, 25.12], [6.965, 6.825, 17.692], [3.938, 4.028, 23.731], [9.19, 9.6, 25.552], [9.193, 1.544, 25.5], [2.411, 4.004, 20.25], [9.166, 8.018, 21.868], [5.601, 9.058, 19.896], [2.189, 1.542, 25.502], [7.655, 3.293, 17.35], [5.689, 4.356, 25.546], [3.992, 1.19, 21.224], [7.14, 4.814, 20.887], [1.957, 5.604, 21.35], [2.19, 2.911, 24.026], [0.442, 6.753, 23.536], [3.942, 6.754, 23.536], [2.194, 9.599, 25.547], [7.318, 7.623, 19.729], [9.194, 6.795, 25.493], [0.526, 7.728, 19.553], [2.171, 8.054, 21.982], [0.442, 1.501, 23.544], [9.527, 5.634, 21.107], [8.851, 7.348, 17.649], [9.19, 2.913, 24.025], [3.738, 6.811, 21.381], [3.939, 1.502, 23.544], [5.695, 8.165, 24.017], [7.273, 10.262, 19.618], [3.944, 0.249, 25.127], [3.946, 9.281, 23.733], [9.128, 2.587, 21.93], [7.443, 1.058, 21.183], [0.442, 4.028, 23.734], [4.263, 1.223, 17.112], [9.146, 9.049, 19.202], [3.762, 6.104, 15.161], [8.104, 1.313, 11.694], [9.227, 4.344, 18.372], [2.543, 1.612, 13.435], [5.38, 10.168, 15.981], [0.639, 2.741, 17.614], [0.225, 9.528, 17.671], [4.161, 1.883, 14.925], [4.317, 0.074, 19.301], [0.872, 7.29, 16.052], [0.525, 1.432, 14.437], [9.591, 3.253, 14.609], [3.727, 8.086, 19.903], [2.466, 5.762, 12.433], [3.634, 3.303, 12.083], [4.494, 8.202, 15.968], [1.678, 4.616, 18.54], [1.598, 5.695, 14.471], [0.524, 4.362, 16.005], [6.553, 4.973, 18.276], [5.621, 5.164, 14.704], [9.189, 2.204, 16.744], [2.503, 9.201, 16.531], [2.242, 9.679, 18.934], [2.175, 1.247, 17.821], [0.15, 6.042, 17.7], [5.942, 0.643, 14.15], [7.417, 3.985, 15.523]]}, "structure_after_r2SCAN": {"cell_angstrom": [10.5, 10.5, 31.0], "elements": "O O O Si O Si O Si O O O Si Si O Si O Si O O Si O O O Si Si O O O Si Si O Si O Si O Si O Si O Si O O Si O Si O O O O Si O O O O O O O O O O Si O Si O Si O O O O O Si O O O O O Hf O Hf Hf Hf Hf O O O O Hf O O Hf O O Hf O O Hf O O Hf O O O Hf O O O O Hf O Hf Hf O O O Hf O Hf O Hf O Hf O O Hf O O O O O O O O O O Hf Hf O Hf O Hf O O Hf O Sm Sm O Sm O Sm O Sm O O O O O Sm O O O Sm O Sm O O Sm O O Sm O Sm Sm O", "tags": "000101100101110000010110110111000110101010011011010010101100001101010001111121112211212122222212221121112121221222111212111222212112112122122112111111111111111111111111111111", "positions_angstrom": [[5.747, 2.725, 7.792], [1.735, 3.892, 5.823], [0.318, 4.396, 7.97], [6.514, 2.829, 9.173], [6.294, 5.914, 7.652], [5.187, 3.406, 11.698], [1.572, 3.883, 10.272], [0.259, 4.372, 6.342], [9.318, 0.576, 5.562], [7.925, 5.849, 12.291], [5.131, 6.697, 5.556], [0.53, 10.194, 11.129], [0.569, 4.928, 9.502], [8.639, 0.705, 14.092], [8.843, 1.992, 6.222], [10.344, 5.91, 5.939], [7.461, 5.685, 8.754], [9.013, 8.357, 6.202], [1.593, 8.544, 7.926], [5.554, 9.129, 11.893], [6.5, 4.325, 5.601], [5.384, 9.07, 10.265], [1.4, 3.152, 12.969], [5.953, 2.95, 6.203], [1.534, 7.963, 9.432], [5.787, 7.528, 12.314], [3.918, 0.04, 8.788], [9.774, 5.084, 10.508], [9.174, 4.833, 12.027], [4.188, 8.948, 9.179], [9.634, 3.344, 5.732], [9.035, 6.769, 6.404], [1.346, 0.962, 8.594], [10.089, -0.056, 14.06], [6.023, 2.398, 12.625], [6.416, 5.857, 6.023], [0.47, 8.784, 10.34], [2.049, 9.017, 6.443], [7.198, 1.512, 9.692], [10.226, 0.905, 8.625], [6.817, 6.386, 10.083], [4.352, 7.884, 7.895], [3.193, 3.701, 6.551], [1.208, 6.403, 9.368], [6.5, 6.221, 11.668], [0.735, 9.336, 5.586], [2.99, 8.277, 10.049], [5.536, 4.95, 12.194], [9.304, 1.963, 7.791], [0.929, 8.499, 16.094], [8.743, 6.346, 7.976], [9.842, 10.011, 7.898], [8.755, 3.259, 12.179], [4.4, 3.028, 5.638], [6.914, 9.922, 12.271], [3.531, 5.275, 7.032], [5.317, 3.334, 10.133], [10.056, 5.088, 13.337], [7.236, 1.981, 5.887], [2.794, 10.474, 6.551], [9.833, 9.723, 6.298], [7.792, 6.409, 5.448], [2.163, 4.002, 11.796], [10.064, 10.078, 12.441], [3.943, 6.858, 6.659], [10.007, 0.738, 10.234], [7.516, 4.09, 9.071], [1.912, 0.31, 11.514], [2.828, 7.73, 5.845], [3.059, 2.506, 7.674], [2.815, 0.906, 7.903], [4.491, 9.887, 12.879], [5.883, 2.017, 17.801], [3.96, 1.989, 19.616], [7.67, 1.914, 19.565], [5.687, 9.811, 21.417], [0.5, 4.814, 24.932], [5.599, 7.683, 17.73], [5.777, 3.074, 19.655], [0.536, 0.768, 21.274], [2.251, 7.478, 23.828], [7.499, 4.815, 24.932], [5.786, 1.872, 21.472], [9.497, -0.371, 20.722], [7.5, 6.067, 23.349], [4.336, 4.436, 20.235], [9.249, 7.478, 23.83], [2.322, 2.03, 21.73], [7.497, 3.343, 23.545], [5.746, 2.227, 23.834], [0.498, 8.593, 23.545], [9.248, 3.667, 25.36], [7.5, -0.438, 24.938], [7.497, 0.816, 23.357], [0.476, 2.24, 19.854], [0.499, -0.439, 24.939], [5.754, 8.915, 25.36], [2.249, 3.665, 25.362], [9.098, 3.251, 20.175], [2.121, -0.361, 20.793], [7.502, 8.596, 23.541], [5.74, 6.996, 21.596], [7.66, 6.035, 21.248], [6.333, 6.062, 15.646], [5.744, 0.859, 25.311], [0.051, 9.101, 14.836], [2.247, 6.107, 25.3], [0.546, 6.442, 21.224], [5.749, 6.11, 25.302], [3.998, 4.814, 24.93], [6.95, 6.209, 17.509], [3.996, 3.341, 23.542], [9.247, 8.913, 25.363], [9.25, 0.857, 25.311], [2.469, 3.342, 20.052], [9.22, 7.364, 21.704], [5.658, 8.423, 19.755], [2.246, 0.855, 25.313], [7.727, 2.641, 17.253], [5.746, 3.669, 25.356], [4.042, 0.536, 21.069], [7.228, 4.166, 20.786], [1.983, 4.976, 21.105], [2.247, 2.224, 23.837], [0.499, 6.066, 23.347], [3.999, 6.067, 23.347], [2.251, 8.912, 25.358], [7.318, 7.021, 19.565], [9.251, 6.108, 25.304], [0.622, 7.204, 19.389], [2.248, 7.406, 21.785], [0.499, 0.814, 23.355], [9.594, 5.096, 20.684], [8.824, 6.746, 17.452], [9.247, 2.226, 23.836], [3.798, 6.138, 21.202], [3.996, 0.815, 23.355], [5.752, 7.478, 23.828], [7.257, 9.71, 19.44], [4.001, -0.438, 24.938], [4.004, 8.594, 23.544], [9.204, 1.981, 21.765], [7.48, 0.446, 21.043], [0.499, 3.341, 23.545], [4.265, 0.701, 17.11], [9.14, 8.512, 18.965], [3.726, 5.587, 15.058], [8.142, 1.154, 11.579], [9.29, 3.692, 18.184], [2.76, 1.263, 13.315], [5.417, 9.794, 15.769], [0.662, 2.093, 17.362], [0.261, 9.054, 17.469], [4.368, 1.945, 14.979], [4.358, -0.564, 19.219], [0.846, 6.883, 15.933], [0.705, 1.066, 14.455], [9.623, 2.959, 14.378], [3.847, 7.364, 19.693], [2.37, 5.5, 12.242], [3.605, 3.125, 11.983], [4.636, 7.67, 15.639], [1.804, 3.956, 18.342], [1.591, 5.398, 14.345], [0.529, 3.931, 15.85], [6.608, 4.375, 18.186], [5.403, 4.2, 14.691], [9.146, 1.44, 16.699], [2.559, 8.743, 16.245], [2.266, 8.968, 18.825], [2.176, 0.599, 17.812], [0.212, 5.484, 17.599], [6.206, 0.575, 14.225], [7.435, 3.218, 15.386]]}, "notes_on_the_results": {"known_limit": "Where our DFT code holds a lanthanide's 4f shell in the core, it uses pslibrary's PAW files with an added f projector. That projector was set by agreement with VASP, so a repeat in VASP isn't wholly independent. "}, "run_times": ["melt and quench of 2 cells with the learned potential PET-MAD, 64 runs (174 atoms): 2,109 to 6,602 s each on 4 vCPUs (AMD EPYC, Intel Xeon).", "r²SCAN relaxation in our DFT code, 126 runs (174 atoms): 210 to 1,578 s each on 16 vCPUs (AMD EPYC, Intel Xeon).", "HSE06 single point in our DFT code, 4 runs (174 atoms): 785 to 1,140 s each on 16 vCPUs (AMD EPYC, Intel Xeon)."]}